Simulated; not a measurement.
{"formula": "Sc6IrAs2", "space_group": "P-62m", "property": "orbital make-up of the electronic states", "method": {"name": "r²SCAN, with Löwdin's projections of the states", "program": "our DFT code", "known_error": "In our tests on 61 crystals, our DFT code and VASP agreed within 0.05 eV on a centre and 1 point on a share nine times in ten, but another choice of orbitals often changes a share by 10 to 60% of itself, and typically moves a centre by 0.1 eV, or by 0.3 for an early metal's d and 0.7 for a metal's p."}, "notes": ["Our DFT code projects the states on free atoms' orbitals, made orthogonal by Löwdin's method, and our own script averages over energy, so counts and shares are approximate.", "A shell's centre is the mean energy of the middle 80% of its filled states, over all its element's atoms, and its marks are the means around their 10% and 90% points. Its count includes its share of the bonds, so a formally empty shell has one too.", "Energies are from the Fermi level, and states are counted down to −12 eV, or −17 for Sc 3d, As 4s and As 4p. A shell may have gaps between its marks, so its centre is a mean and needn't be a level. Weight in a distant band can pull a mark far out, and the centre too.", "Densities of states are of both spins, and are converged to about 5%, except beside narrow peaks and in dips. Those at the Fermi level are averaged over about 0.1 eV, so beside a steep edge they take in its tail.", "The rest of the states lies in shells that aren't named, such as most elements' outer s, or in no orbital, as between the atoms. Most metals' empty p shells aren't projected on, so their neighbours' counts and shares take in part of that weight.", "The d shell of Sc is wide enough to take in part of the neighbours' states, so its weight in the filled states and at the Fermi level can be too high.", "These states are calculated without spin–orbit coupling, which would split Ir 5d.", "The remaining notes are on the crystal's structure and ground state.", "r²SCAN can give a metal moments that are too large, or that the real one lacks, and can choose the wrong order."], "structure": {"cell": {"a": 7.368, "c": 3.877}, "sites": [["Sc", "3f", 0.4056, 0, 0], ["Sc", "3g", 0.7507, 0, 0.5], ["Ir", "1a", 0, 0, 0], ["As", "2d", "1/3", "2/3", 0.5]], "relaxed_in": "r²SCAN", "starting_structure": "a calculated one from the Alexandria database"}, "values": {"filled_shells": {"Sc 3d": {"electrons_per_atom": 1.9, "centre_eV": -1.99, "lower_mark_eV": -4.7, "upper_mark_eV": -0.3}, "Ir 5d": {"electrons_per_atom": 8.0, "centre_eV": -3.18, "lower_mark_eV": -3.8, "upper_mark_eV": -2.5}, "As 4s": {"electrons_per_atom": 1.6, "centre_eV": -11.61, "lower_mark_eV": -12.0, "upper_mark_eV": -10.1}, "As 4p": {"electrons_per_atom": 4.1, "centre_eV": -3.66, "lower_mark_eV": -4.9, "upper_mark_eV": -2.1}}, "states_at_the_fermi_level_per_eV_per_atom": 0.5, "mean_states_per_eV_per_atom_in_ranges_from_the_fermi_level": {"−1.5 to 0 eV": 0.62, "−0.3 to 0 eV": 0.56, "0 to 0.3 eV": 0.89, "0 to 1.5 eV": 0.94}, "shares_at_the_fermi_level_percent": {"Sc 3d": 81, "Ir 5d": 4, "As 4p": 2, "the rest": 12}, "states_at_the_fermi_level_per_eV_per_atom_of_its_element": {"Sc 3d": 0.61, "Ir 5d": 0.19, "As 4s": 0.006, "As 4p": 0.05}}, "ground_state": {"method": "r²SCAN", "program": "our DFT code", "energy_above_hull_meV_per_atom": 33, "magnetic_order": "ferromagnetic"}, "notes_on_the_results": {"notes": ["Within 1.5 eV of the Fermi level the density of states, per eV and atom and averaged over about 0.1 eV, is highest (1.43) at +0.30 eV. Within 1.5 eV of the Fermi level it is lowest (0.41) at the lower end of that range."]}, "run_times": {"this_property": ["Our DFT code, r²SCAN single point with density of states (9 atoms, 324 k-points, 2,057-point k-mesh for the density of states, spin-polarised): 59 s on 16 vCPUs (AMD EPYC)."]}}